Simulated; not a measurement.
{"formula": "CsHSi2O5", "space_group": "Pnma", "property": "phonon spectrum", "method": {"name": "harmonic phonons by finite displacements in r²SCAN", "program": "Our DFT code for the forces and phonopy 4.13 for the interpolation, with our own scripts for the force constants and sums", "known_error": "In our tests of r²SCAN, 11 of 136 crystals with a measured structure had an imaginary mode, and in 7 crystals whose lowest mode was at 20i to 73i cm⁻¹, VASP's lay within 9 cm⁻¹ of it."}, "notes": ["The force constants are from frozen waves at 8 distinct wavevectors, on a superlattice that is at least 9 Å across.", "The LO–TO splitting is from Born charges and ε∞ found by perturbation theory in our DFT code with r²SCAN.", "The zone's boundary is listed only where a wave doubles the cell.", "The dispersion's lines are in the reciprocal axes of the conventional cell, and run from Γ up to the wave that doubles the primitive cell. A point with * is interpolated, which is least sure for the lowest branches, and can make a real mode imaginary. At ζ = 0 the longitudinal modes have their shift for that direction. On a superlattice under 10 Å across, a low mode with * can be off by half or more, as one was in our test of HfVGe. Only the lowest and the highest modes are listed, and … stands for the rest.", "A negative frequency is an imaginary one.", "Wavevectors q are in the reciprocal axes of the conventional cell.", "The remaining notes are on the crystal's structure and ground state.", "The gap in r²SCAN is typically 20 to 30% too narrow, by our tests."], "caution": "Some of these results are doubtful; see the notes after them.", "values": {"has_imaginary_modes": true, "most_imaginary_frequency_cm-1": -553, "most_imaginary_at": "Γ", "highest_frequency_cm-1": 1403, "optical_frequencies_at_gamma_cm-1": [-553, -464, -322, 23, 28, 35, 38, 40, 46, 48, 56, 56, 64, 65, 66, 66, 68, 73, 84, 87, 89, 104, 107, 110, 151, 156, 158, 160, 204, 238, 240, 241, 244, 247, 263, 263, 264, 267, 275, 285, 305, 323, 341, 341, 355, 357, 395, 403, 404, 418, 421, 429, 429, 430, 441, 461, 471, 495, 500, 539, 575, 587, 592, 598, 604, 626, 631, 633, 648, 682, 760, 766, 766, 771, 779, 780, 971, 997, 1000, 1000, 1002, 1015, 1015, 1024, 1035, 1038, 1041, 1048, 1074, 1098, 1117, 1131, 1136, 1167, 1177, 1178, 1188, 1259, 1259, 1267, 1270, 1391, 1392, 1398, 1403], "frequencies_at_zone_boundary_cm-1": {"q = (0, 1/2, 0)": [-510, -510, -41, -41, 32, 32, 44, 44, 45, 45, 50, 50, 54, 54, 60, 60, 61, 61, 65, 65, 71, 71, 89, 89, 111, 111, 150, 150, 159, 159, 216, 216, 234, 234, 251, 251, 256, 256, 261, 261, 277, 277, 294, 294, 318, 318, 342, 342, 371, 371, 384, 384, 416, 416, 427, 427, 440, 440, 468, 468, 498, 498, 563, 563, 597, 597, 607, 607, 634, 634, 666, 666, 752, 752, 763, 763, 772, 772, 778, 778, 988, 988, 1000, 1000, 1002, 1002, 1032, 1032, 1041, 1041, 1055, 1055, 1089, 1089, 1136, 1136, 1187, 1187, 1226, 1226, 1264, 1264, 1272, 1272, 1395, 1395, 1396, 1396], "q = (1/2, 0, 1/2)": [-475, -475, -291, -291, 39, 39, 41, 41, 55, 55, 56, 56, 68, 68, 71, 71, 73, 73, 76, 76, 82, 82, 96, 96, 110, 110, 164, 164, 167, 167, 222, 222, 239, 239, 242, 242, 251, 251, 265, 265, 297, 297, 313, 313, 330, 330, 352, 352, 372, 372, 386, 386, 387, 387, 407, 407, 456, 456, 473, 473, 502, 502, 514, 514, 531, 531, 590, 590, 614, 614, 669, 669, 692, 692, 713, 713, 780, 780, 784, 784, 1013, 1013, 1022, 1022, 1035, 1035, 1051, 1051, 1061, 1061, 1078, 1078, 1095, 1095, 1128, 1128, 1164, 1164, 1180, 1180, 1260, 1260, 1270, 1270, 1390, 1390, 1397, 1397], "q = (1/2, 0, 0)": [-474, -474, -292, -292, 38, 38, 41, 41, 55, 55, 56, 56, 63, 63, 70, 70, 70, 70, 74, 74, 87, 87, 96, 96, 114, 114, 166, 166, 166, 166, 225, 225, 238, 238, 242, 242, 254, 254, 260, 260, 298, 298, 314, 314, 329, 329, 353, 353, 372, 372, 384, 384, 392, 392, 407, 407, 454, 454, 473, 473, 499, 499, 502, 502, 538, 538, 590, 590, 613, 613, 673, 673, 695, 695, 710, 710, 778, 778, 786, 786, 1013, 1013, 1022, 1022, 1035, 1035, 1050, 1050, 1061, 1061, 1078, 1078, 1096, 1096, 1128, 1128, 1163, 1163, 1180, 1180, 1260, 1260, 1270, 1270, 1390, 1390, 1397, 1397], "q = (0, 0, 1/2)": [-436, -436, 17, 17, 21, 21, 23, 23, 43, 43, 52, 52, 59, 59, 64, 64, 66, 66, 81, 81, 84, 84, 96, 96, 104, 104, 109, 109, 196, 196, 202, 202, 239, 239, 250, 250, 262, 262, 273, 273, 273, 273, 314, 314, 343, 343, 348, 348, 410, 410, 415, 415, 420, 420, 424, 424, 452, 452, 473, 473, 498, 498, 554, 554, 598, 598, 607, 607, 625, 625, 667, 667, 763, 763, 763, 763, 782, 782, 988, 988, 1000, 1000, 1000, 1000, 1014, 1014, 1035, 1035, 1061, 1061, 1064, 1064, 1112, 1112, 1132, 1132, 1173, 1173, 1184, 1184, 1259, 1259, 1270, 1270, 1391, 1391, 1403, 1403], "q = (1/2, 1/2, 1/2)": [-392, -392, -392, -392, 40, 40, 40, 40, 52, 52, 52, 52, 65, 65, 65, 65, 76, 76, 76, 76, 85, 85, 85, 85, 131, 131, 131, 131, 205, 205, 205, 205, 243, 243, 243, 243, 249, 249, 249, 249, 310, 310, 310, 310, 340, 340, 340, 340, 374, 374, 374, 374, 407, 407, 407, 407, 460, 460, 460, 460, 502, 502, 502, 502, 565, 565, 565, 565, 639, 639, 639, 639, 710, 710, 710, 710, 776, 776, 776, 776, 1019, 1019, 1019, 1019, 1040, 1040, 1040, 1040, 1071, 1071, 1071, 1071, 1104, 1104, 1104, 1104, 1179, 1179, 1179, 1179, 1264, 1264, 1264, 1264, 1394, 1394, 1394, 1394], "q = (1/2, 1/2, 0)": [-391, -391, -391, -391, 39, 39, 39, 39, 56, 56, 56, 56, 63, 63, 63, 63, 74, 74, 74, 74, 83, 83, 83, 83, 133, 133, 133, 133, 207, 207, 207, 207, 242, 242, 242, 242, 249, 249, 249, 249, 309, 309, 309, 309, 342, 342, 342, 342, 376, 376, 376, 376, 403, 403, 403, 403, 459, 459, 459, 459, 500, 500, 500, 500, 565, 565, 565, 565, 640, 640, 640, 640, 711, 711, 711, 711, 776, 776, 776, 776, 1019, 1019, 1019, 1019, 1040, 1040, 1040, 1040, 1071, 1071, 1071, 1071, 1104, 1104, 1104, 1104, 1179, 1179, 1179, 1179, 1264, 1264, 1264, 1264, 1394, 1394, 1394, 1394], "q = (0, 1/2, 1/2)": [-331, -331, -88, -88, 39, 39, 39, 39, 45, 45, 46, 46, 57, 57, 59, 59, 67, 67, 73, 73, 77, 77, 101, 101, 108, 108, 112, 112, 169, 169, 208, 208, 228, 228, 236, 236, 254, 254, 264, 264, 280, 280, 284, 284, 336, 336, 343, 343, 362, 362, 400, 400, 416, 416, 429, 429, 450, 450, 459, 459, 497, 497, 579, 579, 606, 606, 616, 616, 657, 657, 675, 675, 677, 677, 765, 765, 769, 769, 778, 778, 994, 994, 1000, 1000, 1002, 1002, 1020, 1020, 1036, 1036, 1072, 1072, 1082, 1082, 1137, 1137, 1184, 1184, 1228, 1228, 1264, 1264, 1272, 1272, 1395, 1395, 1397, 1397]}, "dispersion_cm-1": {"(ζ, 0, 0)": {"ζ = 0": [-553, -464, -322, 0, 0, 0, 25, 28, 35, 38, 40, 46, 48, 56, 56, 64, 65, "…", 1273, 1391, 1392, 1398, 1403], "ζ = 1/4*": [-536, -431, -377, -25, 21, 39, 40, 42, 42, 53, 55, 58, 59, 59, 61, "…", 1271, 1390, 1391, 1398, 1399], "ζ = 1/2": [-474, -474, -292, -292, 38, 38, 41, 41, 55, 55, 56, 56, 63, 63, 70, 70, 71, 71, 74, 74, 87, 87, 96, 96, 114, 114, 166, 166, 166, 166, 225, 225, "…", 1180, 1180, 1260, 1260, 1270, 1270, 1390, 1390, 1397, 1397]}, "(0, ζ, 0)": {"ζ = 0": [-553, -464, -260, 0, 0, 0, 23, 28, 35, 38, 40, 46, 48, 56, 56, 64, 65, "…", 1273, 1392, 1393, 1398, 1403], "ζ = 1/4*": [-541, -478, -183, 18, 19, 25, 30, 35, 36, 47, 47, 50, 51, 56, 58, "…", 1273, 1393, 1394, 1397, 1400], "ζ = 1/2": [-510, -510, -41, -41, 32, 32, 44, 44, 45, 45, 50, 50, 54, 54, 60, 60, 61, 61, 65, 65, 71, 71, 89, 89, 111, 111, 150, 150, 159, 159, "…", 1226, 1226, 1264, 1264, 1272, 1272, 1395, 1395, 1396, 1396]}, "(0, 0, ζ)": {"ζ = 0": [-553, -322, 0, 0, 0, 23, 24, 28, 35, 38, 40, 46, 48, 56, 62, 64, 65, "…", 1270, 1391, 1392, 1403, 1403], "ζ = 1/4*": [-519, -355, 10, 12, 17, 22, 25, 32, 41, 43, 48, 48, 49, 54, 64, "…", 1270, 1391, 1391, 1403, 1403], "ζ = 1/2": [-436, -436, 17, 17, 21, 21, 23, 23, 43, 43, 52, 52, 59, 59, 64, 64, 66, 66, 81, 81, 84, 84, 96, 96, 104, 104, 109, 109, 196, 196, "…", 1184, 1184, 1259, 1259, 1270, 1270, 1391, 1391, 1403, 1403]}}, "density_of_states": {"bin_width_cm-1": 100, "percent_of_modes": [18, 6, 11, 9, 9, 5, 6, 6, 0, 1, 12, 5, 4, 4, 0], "percent_imaginary": 3.5}, "mean_frequency_cm-1": null, "zero_point_energy_meV_per_atom": null, "vibrational_entropy_J_per_K_mol_atoms": null, "isochoric_heat_capacity_J_per_K_mol_atoms": null}, "structure": {"cell": {"a": 4.984, "b": 8.84, "c": 12.866}, "sites": [["Cs", "4c", 0.0721, 0.25, 0.4436], ["H", "4a", 0, 0, 0], ["Si", "8d", 0.027, 0.5701, 0.1818], ["O", "4c", 0.4508, 0.25, 0.6556], ["O", "8d", 0.1036, 0.027, 0.0822], ["O", "8d", 0.221, 0.532, 0.2808]], "relaxed_in": "r²SCAN", "starting_structure": "a calculated one from the Materials Project"}, "ground_state": {"method": "r²SCAN", "program": "our DFT code", "energy_above_hull_meV_per_atom": 0, "magnetic_order": "none"}, "notes_on_the_results": {"notes": ["There are imaginary modes at 8 of the 8 wavevectors that were calculated. The lowest calculated mode is 553i cm⁻¹ at Γ. It has 73% of its kinetic energy on H and 20% on Si. H moves furthest. So the crystal would distort at 0 K, unless zero-point motion prevents it. Heat can make such a structure stable, which harmonic phonons can't show.", "The optical frequencies at Γ are without the shift of the longitudinal modes, which takes none above the highest.", "The sums over the modes don't count as values, since they need every mode to be real. With every imaginary mode, which is 3.5% of all, taken as a real one of the same size, the sums over the zone give a mean frequency of 543 cm⁻¹, a zero-point energy of 100.9 meV per atom, and at 298 K an entropy of 19.0 and a heat capacity of 15.2 J/(K·mol of atoms). The lowest gap in the spectrum runs from 482 to 489 cm⁻¹."]}, "run_times": {"this_property": ["Our DFT code, r²SCAN single point (36 atoms, 32 k-points): 36 s on 4 vCPUs (AMD EPYC).", "Our DFT code, r²SCAN single point, 134 runs: from 10 s (36 atoms, 32 k-points) to 31 s (72 atoms, 16 k-points) on 16 vCPUs (AMD EPYC), summing to 45 min.", "Our DFT code, r²SCAN DFPT permittivity and Born charges with their ground state (36 atoms, 24 k-points, further k-points of its own for the field's response): 28 s on 16 vCPUs (AMD EPYC).", "phonopy, phonon spectrum and thermal properties from given force constants (36 atoms): 6 s on 4 vCPUs (AMD EPYC).", "phonopy, phonon density of states from given force constants (36 atoms): 3 s on 4 vCPUs (AMD EPYC).", "phonopy, phonon dispersion from given force constants (36 atoms): 2 s on 4 vCPUs (AMD EPYC).", "Together these used 12 vCPU-hours."]}}